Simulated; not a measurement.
{"formula": "LiTbW2O8", "space_group": "P2/c", "property": "refractive index and optical absorption", "method": {"name": "r²SCAN by independent particles, moved to HSE06's gap, without excitons, local fields, phonons or spin–orbit coupling", "program": "our DFT code", "known_error": "We have no test with 4f electrons held in the core, and in our tests on 54 other crystals with direct gaps over 1.2 eV, it missed the refractive index measured below the gap by 3% on average."}, "notes": ["If p, d or f levels of W form a band edge, spin–orbit coupling mixes them, which can brighten a weak or forbidden transition, though not one that parity forbids, and can shrink the spread between polarisations. The 4f electrons of Tb are held in the core, so every transition from or to them is missing, and the real crystal can absorb light below these onsets.", "The onsets share the error of HSE06's gap. In our tests on 35 oxides of early transition metals to which it gave over 4 eV, HSE06's gap was always wider than the measured one, mostly an edge of absorption, by 1.0 eV on average.", "Coordinates of k are in the reciprocal axes of the conventional cell.", "The remaining notes are on the crystal's structure and ground state.", "Tb is calculated as trivalent, with its 4f electrons held in the core, so their moment and levels are left out. Its PAW file is pslibrary's, regenerated with an added f projector that was set by agreement with VASP.", "Tb's filled 4f level can really lie above the anions' bands, and narrow the gap greatly.", "The gap in r²SCAN is usually too narrow, unless a real 4f level lies inside it.", "The ground state's values with spin–orbit coupling are our DFT code's without it, plus the changes that VASP finds in r²SCAN, since our DFT code can't add it with our PAW files that hold 4f electrons in the core."], "structure": {"cell": {"a": 4.991, "b": 5.835, "c": 10.866, "beta": 112.84}, "sites": [["Li", "2e", 0, 0.2485, 0.25], ["Tb", "2f", 0.5, 0.7994, 0.25], ["W", "4g", 0.2658, 0.3181, 0.0192], ["O", "4g", 0.1407, 0.3907, 0.5939], ["O", "4g", 0.2248, 0.1286, 0.1384], ["O", "4g", 0.2917, 0.1271, 0.8963], ["O", "4g", 0.3596, 0.4201, 0.3847]], "relaxed_in": "r²SCAN", "starting_structure": "a calculated one from the Materials Project"}, "values": {"refractive_index_at_long_wavelengths": 2.08, "electronic_permittivity": 4.32, "refractive_index_at_589_nm": 2.13, "refractive_index_at_589_nm_by_polarisation": {"along b": 2.08, "nearly perpendicular to the bc plane": 2.1, "at 10° from c": 2.19}, "birefringence_at_long_wavelengths": 0.101, "birefringence_at_589_nm": 0.109, "abbe_number": 31, "onset_of_direct_absorption_at_1_per_μm_eV": 5.26, "onset_above_band_gap_eV": 0.14, "onset_of_direct_absorption_at_10_per_μm_eV": 5.37, "direct_absorption_at_589_nm_per_μm": 0, "efficiency_of_an_ideal_solar_cell_0.5_μm_thick_by_direct_absorption_percent": 0.0}, "ground_state": {"method": "r²SCAN", "program": "our DFT code", "energy_above_hull_meV_per_atom": 0, "magnetic_order_without_4f_moments": "none"}, "notes_on_the_results": {"notes": ["Every transition is moved up by 1.06 eV, which makes the least direct gap 5.20 eV, as in HSE06. The band gap in HSE06 is 5.11 eV, and without phonons nothing is absorbed between the two.", "The transition across r²SCAN's least direct gap, at the zone-boundary point k = (0, 0.5, 0), is forbidden or nearly so: its Kane energy 2|p|²/m is under 0.01 eV. The first transition at that point whose mean Kane energy is 1 eV or more lies 0.16 eV higher.", "Some polarisation reaches 1 per μm at 5.23 eV, and at 5.34 eV all of them do, a spread of 0.11 eV. The first polarisation lies along b and the last at 15° from c, 90° apart.", "Up to 12 eV, the mean ε₂, smoothed by 0.1 eV, has peaks of 7.3 at 6.7 eV and 5.1 at 10.4 eV."]}, "run_times": {"this_property": ["Our DFT code, HSE06 single point with band energies (24 atoms, 24 k-points, bands at 4 k-points): 1.9 min on 16 vCPUs (Intel Xeon).", "Our DFT code, r²SCAN single point with independent-particle optics (24 atoms, 75 k-points, 186 bands, k·p interpolation between the k-points): 3.6 min on 4 vCPUs (Intel Xeon).", "Our DFT code, r²SCAN single point with independent-particle optics (24 atoms, 75 k-points, 1 k-point for the optics, 70 empty bands): 83 s on 4 vCPUs (Intel Xeon).", "Together these used 51 vCPU-minutes."]}}